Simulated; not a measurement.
{"formula": "Cu2MgO4", "space_group": "I4_1/a", "property": "doping limits", "method": {"name": "r²SCAN supercells of the charged native defects, at one k-point, corrected for their size, and set against HSE06's band edges", "program": "VASP 6.6.1, with our DFT code for the band edges and the permittivity, and pydefect 0.10.1 for the correction", "known_error": "Where two crystals' limits differed by 0.75 eV or more, the one with the lower value had reached the higher measured carrier density in 26 of 26 p-type pairs, mostly against three oxides, and 36 of 47 n-type ones, and in wide gaps the limits can be too hopeful by 0.7 eV or more."}, "notes": ["The limits are from vacancies of Cu, Mg and O; interstitial Cu, Mg and O; the antisites O on Cu, O on Mg, Cu on O, Cu on Mg, Mg on O and Mg on Cu. Net charges are in brackets, with any spin. With its electrons paired, each is taken at its usual charges, or, if it has none, at growing charges of both signs, up to one that is too great for it, and beyond 4 only as far as its ions' full charges lead. Unpaired electrons are tried where one of those states has a level for them. A listed state needn't be the defect's stable one anywhere in the gap, and at a high charge may include carriers that the host traps beside it. The supercell has 84 atoms, and its images lie 9.7 Å apart. There, at one mean-value k-point, away from Γ, VASP relaxed 75 defect structures with PBEsol, and then, with r²SCAN, each defect's best at each charge that it held. A relaxation stops, often at its first step in the second functional, once it is predicted to gain under 4 meV more in the first or 8 meV in the second, and that gain is counted. One that runs out of steps may have up to 50 meV left. The size correction (after Kumagai and Oba) uses a static permittivity of 11 to 24 by axis.", "A limit is the Fermi level at which the first of these native defects costs nothing, and says nothing of whether a dopant dissolves or is shallow.", "The remaining notes are on the crystal's structure and ground state.", "In our tests on oxides and fluorides of Cu or Ag that is beyond divalent, the gap in r²SCAN was typically 45 to 65% narrower than HSE06's, which may itself be too wide."], "caution": "Some of these results are doubtful; see the notes after them.", "values": {"host_band_gap_eV": 2.12, "p_type_limit_above_valence_band_eV": 0.55, "n_type_limit_below_conduction_band_eV": -1.11, "growth_for_these_limits": "the only one that competing phases leave"}, "structure": {"origin_choice": 2, "cell": {"a": 5.368, "c": 9.313}, "sites": [["Cu", "8c", 0, 0, 0], ["Mg", "4b", 0, 0.25, 0.625], ["O", "16f", 0.1569, 0.0468, 0.8272]], "relaxed_in": "r²SCAN", "starting_structure": "a calculated one from the Materials Project"}, "ground_state": {"method": "r²SCAN", "program": "our DFT code", "energy_above_hull_meV_per_atom": 12, "magnetic_order": "none"}, "notes_on_the_results": {"notes": ["Aligned by the mean electrostatic potential, HSE06's valence-band top lies 0.93 eV below r²SCAN's, and its conduction-band bottom 0.33 eV above r²SCAN's, whose gap is 0.86 eV with the supercell's settings. The chemical potentials are bounded by the crystal's competing phases, calculated in our DFT code with r²SCAN at 0 K, and by O₂ at 1000 K and 1 bar, with free energies from CODATA and the NIST-JANAF tables. Any lower form of its own formula is ignored. These energies put the crystal 10 meV per atom above its competing phases of other formulas, which is within the functional's error, so it is taken as level with them, which narrows the chemical potentials' range or fixes them.", "p-type limit: 0.55 eV, counted from the valence-band top into the gap. With the Fermi level there, Cu on Mg (+, spin 1) costs nothing. This is with chemical potentials, counted from the elements at 0 K, of −1.56 eV for Cu, −5.95 eV for Mg and 0.00 eV for O, in equilibrium with solid Cu₃O₄ (structure by analogy) and solid MgO from the Materials Project. By these energies the crystal can't form from O₂ at 1000 K and 1 bar (−1.10 eV for O). The limit depends on how stable solid Cu₃O₄ really is, for which only a predicted structure was used.", "In that growth, with the Fermi level at the valence-band top, the formation energies, in the order in which the donors would pin it, are −0.55 eV for Cu on Mg (+, spin 1), −0.36 eV for the O vacancy (2+), −0.27 eV for Cu on Mg (2+, spin 3/2), −0.32 eV for interstitial Cu (3+), 0.07 eV for interstitial Cu (2+, spin 1/2), 0.24 eV for Cu on O (3+), 0.28 eV for O on Cu (2+, spin 1/2), 1.30 eV for Mg on O (4+), 0.72 eV for interstitial Mg (2+), 0.45 eV for the O vacancy (+, spin 1/2), 0.91 eV for Cu on O (2+, spin 1/2), 1.46 eV for Mg on O (3+, spin 1/2), 2.73 eV for O on Mg (3+, spin 3/2), 2.12 eV for Mg on O (2+), 1.07 eV for O on Cu (+), 2.46 eV for O on Mg (2+, spin 1), 2.17 eV for Cu on O (+) and 3.34 eV for O on Mg (+, spin 1/2). Where a defect costs more at a greater charge, by these energies it never takes that charge with the Fermi level in the gap. Cu on Mg (+, spin 1) has 6 O at 2.03 to 2.21 Å, where Mg had 8 O at 2.19 to 2.33 Å (of which 2 O are now 2.70 Å away), and lies 0.4 Å off the site.", "n-type limit: −1.11 eV, counted from the conduction-band bottom into the gap, and so inside the band. Only with the Fermi level there would the Cu vacancy (3−) cost nothing. This is in the same growth. The limit depends on how stable solid Cu₃O₄ really is, for which only a predicted structure was used.", "In that growth, with the Fermi level at the conduction-band bottom, the formation energies, in the order in which the acceptors would pin it, are 3.34 eV for the Cu vacancy (3−), 2.40 eV for the Mg vacancy (2−), 1.49 eV for Mg on Cu (−), 2.99 eV for the Cu vacancy (2−, spin 1/2), 3.90 eV for O on Mg (2−), 2.61 eV for O on Cu (−), 2.91 eV for the Cu vacancy (−, spin 1), 2.96 eV for the Mg vacancy (−, spin 1/2) and 3.81 eV for O on Mg (−, spin 1/2). Where a defect costs more at a greater charge, by these energies it never takes that charge with the Fermi level in the gap. Around the Cu vacancy (3−), its 4 nearest O (at first 1.83 Å away) move about 0.1 Å outwards.", "O on Cu (3+), O on Mg (4+), Cu on O (5+) and Cu on O (4+) are left out, since each doesn't hold that charge here, and takes electrons from the valence band or from distant atoms. Mg on O (+), interstitial O (2−), interstitial O (−), O on Cu (3−), O on Cu (2−), O on Mg (4−), O on Mg (3−), Cu on O (−), Mg on O (2−) and Mg on O (−) are left out, since each doesn't hold that charge here, and gives electrons to the conduction band or to distant atoms. Whether a defect holds a charge was tested only in PBEsol or r²SCAN, so a state that is left out might be held with the Fermi level between r²SCAN's band edge and HSE06's. Both limits lie beyond r²SCAN's own band edges, so such a state could pin the Fermi level sooner. A hole or an electron in a wide orbital that is made of a band's own states is taken to move with that band's edge from r²SCAN to HSE06. The formation energies above include that change, which is 0.93 eV for O on Mg (3+, spin 3/2) and 0.93 eV for Cu on Mg (2+, spin 3/2). Far inside a band, a charge state that wasn't calculated can form first. So may one that the defect doesn't hold at the band's edge. Such a limit can therefore be too hopeful, by up to about 1 eV.", "The remaining notes are on the crystal's structure and ground state.", "The crystal's relaxation moved far from the starting structure."]}, "run_times": {"this_property": ["Our DFT code, r²SCAN single point (14 atoms, 75 k-points): 6 s on 4 vCPUs (AMD EPYC).", "Our DFT code, HSE06 single point with band energies (14 atoms, 5×5×5 k-mesh, bands at 1 k-point): 52 s on 16 vCPUs (AMD EPYC).", "Our DFT code, r²SCAN single point with band energies (14 atoms, 128 k-points, bands at 4 k-points): 9 s on 4 vCPUs (AMD EPYC).", "Our DFT code, r²SCAN DFPT Γ-point phonons, permittivity and Born charges with their ground state (14 atoms, 6×6×6 k-mesh, further k-points of its own for the field's response): 41 s on 16 vCPUs (AMD EPYC).", "pydefect, finite-size charge corrections, 109 runs: 2 to 4 s each on 4 vCPUs, summing to 4.7 min.", "Its runs, timed or not, include those on the perfect crystal, and any on an element, but not those behind its hull of competing phases."]}}